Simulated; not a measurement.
{"formula": "Fe2As", "space_group": "P4/nmm", "property": "sound speeds, the Debye temperature, and rough estimates of the thermal conductivity", "method": {"name": "Christoffel's equation for sound, starting from the crystal as relaxed in BLYP", "program": "dft", "run_in": "BLYP", "by_quantity": ["Debye temperature, longitudinal speed of sound, transverse speed of sound: BLYP, from the elastic constants"], "in_general": "The elastic constants, from strained cells in the ground state's own method, give the speeds and the Debye temperature. Cahill's model gives the conductivity of a glass, and Slack's formula a rough one for the crystal, with no scattering calculated and the anharmonicity guessed from Poisson's ratio. In our test on 51 measured crystals, with r²SCAN's elastic constants, Slack's was typically off by a factor of 2.6, either way. The ground state's own program gives the stresses. Our own scripts fit the elastic constants to them, and apply the published formulas."}, "caution": "Some of these results are doubtful; see the notes after them.", "structure": {"origin_choice": 2, "cell": {"a": 3.913, "c": 5.685}, "sites": [["Fe", "2a", 0.75, 0.25, 0], ["Fe", "2c", 0.25, 0.25, 0.2815], ["As", "2c", 0.25, 0.25, 0.7239]], "relaxed_in": "BLYP", "starting_structure": "a measured one from the Crystallography Open Database"}, "values": {"longitudinal_sound_speed_of_a_polycrystal_in_km/s": 3.7, "shear_sound_speed_of_a_polycrystal_in_km/s": 1.69, "Debye_mean_of_the_sound_speeds_in_km/s": 1.83, "highest_sound_speed_in_any_direction_in_km/s": 5.01, "lowest_sound_speed_in_any_direction_in_km/s": 1.14, "acoustic_impedance_of_a_polycrystal_in_MRayl": 26.3, "Debye_temperature_from_the_elastic_constants_in_K": 223, "least_lattice_thermal_conductivity_at_300_K_by_Cahill's_model_in_W/(m_K)": 0.63, "lattice_thermal_conductivity_at_300_K_by_Slack's_formula_in_W/(m_K)": null}, "notes_on_the_results": {"notes": ["Sound, from the elastic constants by the DFT code's BLYP: in a polycrystal 3.70 km/s lengthwise and 1.69 in shear, from a bulk modulus of 70.5 GPa, a shear modulus of 20.3 GPa and a density of 7.12 g/cm³. Its acoustic impedance is 26.3 MRayl.", "The three waves' speeds in km/s are 3.90, 1.68 and 1.14 along a; 5.01, 1.14 and 1.14 along c. Over all directions they range from 1.14 to 5.01.", "Debye temperature: 223 K, from a mean speed of 1.83 km/s, which is over the single crystal's directions and weights the slowest waves most.", "Cahill's model gives 0.63 W/(m K) at 300 K for the conductivity that its lattice would have as a glass, which is roughly the least that it could have.", "In BLYP it is a metal, whose electrons carry and scatter heat, so Slack's estimate is left out.", "A strain moves atoms by up to 0.07 Å, so a constant may depend on the strain's size."]}, "run_times": {"this_calculation": ["BLYP relaxation in a fixed cell for the elastic constants, 5 runs (12 atoms, 1,734 k-points, spin-polarised): from 74 s (5 steps) to 4.2 min (6 steps) on 16 vCPUs (AMD EPYC), summing to 16 min.", "BLYP single point for the elastic constants (12 atoms, 1,734 k-points, spin-polarised): 31 s on 16 vCPUs (AMD EPYC).", "Together these used 4.4 vCPU-hours."]}}